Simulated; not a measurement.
{"formula": "Cu3PO4", "space_group": "P-3m1", "property": "elastic stiffness", "method": {"name": "r²SCAN, from the stresses under small strains with the atoms relaxed, at 0 K", "program": "dft", "known_error": "In our tests of r²SCAN on semiconductors and insulators without moments, the bulk modulus was typically 6% from the measured one (167 crystals), and the shear modulus 4%, mostly too high (57)."}, "notes": ["The remaining notes are on the crystal's structure and ground state.", "r²SCAN binds monovalent Cu in oxides too weakly against divalent Cu and the metal, by about 0.1 eV for each Cu atom in our test against measurement. So it makes Cu₂O unstable against CuO and Cu, though the real one is stable.", "r²SCAN puts Cu's and Ag's filled d levels too high, so such a compound's gap is typically 0.8 to 1.5 eV too narrow, and can close."], "caution": "Some of these results are doubtful; see the notes after them.", "values": {"bulk_modulus_GPa": null, "shear_modulus_GPa": null, "young_modulus_GPa": null, "poisson_ratio": null, "elastically_stable": null, "elastic_constants_GPa": null, "density_g_per_cm3": 5.22}, "structure": {"cell": {"a": 6.308, "c": 5.272}, "sites": [["Cu", "6i", 0.1332, 0.8668, 0.2343], ["P", "2d", "1/3", "2/3", 0.8076], ["O", "2d", "1/3", "2/3", 0.0991], ["O", "6i", 0.2018, 0.7982, 0.6999]], "relaxed_in": "r²SCAN", "starting_structure": "a calculated one from the Open Quantum Materials Database"}, "ground_state": {"method": "r²SCAN", "program": "dft", "energy_above_hull_meV_per_atom": 98, "magnetic_order": "none"}, "notes_on_the_results": {"notes": ["A strain of about 1% moves atoms by up to 0.64 Å, too far for the stresses to be taken as linear in it, so there are no reliable elastic constants. The crystal is very soft along that motion, or unstable. Atoms of the site Cu move furthest, one of them roughly along [01−2], under the strain ε₁ = −0.3%, ε₂ = −0.7%, ε₆ = −0.9% (x along a and y in the plane of a and b).", "A linear fit to the stresses all the same gives, in GPa, C₁₁ = 44.9, C₁₂ = 69.3, C₁₃ = 110, C₃₃ = 97.3, C₄₄ = −9.8, C₁₄ = −27.7 (atoms relaxed under strains of about 1%, x along a and y in the plane of a and b). By those the crystal would be mechanically unstable. These numbers may be far off, and don't count as results."]}, "run_times": {"this_property": ["r²SCAN relaxation in a fixed cell for the elastic constants, 4 runs (16 atoms, 384 k-points): from 32 s (5 steps) to 86 s (12 steps) on 16 vCPUs (AMD EPYC), summing to 3.9 min."]}}